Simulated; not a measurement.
{"formula": "LiMnPuO6", "space_group": "P-31c", "property": "refractive index and optical absorption", "method": {"name": "r²SCAN by independent particles, moved to HSE06's gap, without excitons, local fields, phonons or spin–orbit coupling", "program": "dft", "known_error": "We have no test on magnets, and in our tests on 54 other crystals with direct gaps over 1.2 eV, it missed the refractive index measured below the gap by 3% on average."}, "notes": ["In a magnet one shift for all transitions is crude, and those within an ion's own shell, which colour many such crystals, are missing. With Pu, spin–orbit coupling could lower the edge by anything from almost nothing to about 1.2 eV, and no value from this spectrum is corrected for that. If p, d or f levels of Pu form a band edge, spin–orbit coupling mixes them, which can brighten a weak or forbidden transition, though not one that parity forbids. r²SCAN misplaces the f levels of Pu, so the transitions from or to them are unreliable.", "Spin–orbit coupling, which is left out, splits a partly filled f shell, and may change the gap and this spectrum markedly.", "The onsets share the error of HSE06's gap. We have no test on such magnets, and in our tests on four magnetic dioxides of actinides HSE06 missed the measured gap by 0.3 eV on average.", "The remaining notes are on the crystal's structure and ground state.", "A partly filled 5f shell has several states in r²SCAN, and a calculation can end in one that is up to 0.1 eV per atom above the lowest, with another gap and another ranking of the magnetic orders.", "r²SCAN puts the filled 5f levels of plutonium too high and the empty ones too low, so the real gap may be much wider than r²SCAN's, as it was by 1.5 to 2 eV in our tests of three dioxides.", "With spin–orbit coupling a gap in r²SCAN is usually too narrow, so it needn't be nearer the real one than the gap without.", "r²SCAN can choose the wrong magnetic order, or give one to a crystal that really has none."], "caution": "The crystal's structure or ground state is in some doubt; see the notes after the results.", "values": {"refractive_index_at_long_wavelengths": 2.47, "electronic_permittivity": 6.11, "refractive_index_at_589_nm": 2.67, "refractive_index_at_589_nm_by_polarisation": {"across c": 2.83, "along c": 2.32}, "birefringence_at_long_wavelengths": 0.427, "birefringence_at_589_nm": 0.508, "abbe_number": null, "onset_of_direct_absorption_at_1_per_μm_eV": 2.63, "onset_above_band_gap_eV": 0.08, "onset_of_direct_absorption_at_10_per_μm_eV": 2.82, "direct_absorption_at_589_nm_per_μm": 0, "efficiency_of_an_ideal_solar_cell_0.5_μm_thick_by_direct_absorption_percent": 9.7}, "structure": {"cell": {"a": 5.121, "c": 9.16}, "sites": [["Li", "2b", 0, 0, 0], ["Mn", "2c", "1/3", "2/3", 0.25], ["Pu", "2d", "2/3", "1/3", 0.25], ["O", "12i", 0.0159, 0.3649, 0.1377]], "relaxed_in": "r²SCAN", "starting_structure": "a calculated one from the Alexandria database"}, "ground_state": {"method": "r²SCAN", "program": "dft", "energy_above_hull_meV_per_atom": 139, "magnetic_order": "ferromagnetic", "kind_of_order_is_decided_in_this_method": false}, "notes_on_the_results": {"notes": ["Every transition is moved up by 1.20 eV, which makes the least direct gap 2.58 eV, as in HSE06. The band gap in HSE06 is 2.55 eV, and without phonons nothing is absorbed between the two.", "The transition across r²SCAN's least direct gap, at M, is forbidden or nearly so: its Kane energy 2|p|²/m is under 0.01 eV. The first transition at that point whose mean Kane energy is 1 eV or more lies 1.36 eV higher.", "The polarisations' onsets lie close together: their spread, from where one reaches 1 per μm to where all do, is 0.03 eV.", "Up to 10 eV, the mean ε₂, smoothed by 0.1 eV, has 5 peaks, of which the lowest in energy and the most prominent are 2.2 at 2.9 eV, 4.7 at 3.6 eV, 8.3 at 4.7 eV and 7.4 at 5.3 eV.", "The mean index rises by 0.2566 from 656 to 486 nm, for an Abbe number of 6.5, which doesn't count, since the crystal absorbs at or near those wavelengths.", "Sunlight (AM1.5G) offers 5.6 mA/cm² above the band gap of 2.55 eV, of which a film 500 nm thick on a mirror, with no reflection at its front, absorbs 4.7. With only the radiative loss of a perfect absorber with that gap, a film's efficiency would be 9.7%.", "The remaining notes are on the crystal's structure and ground state.", "The ground state's moments on plutonium are the spins alone, without the orbital moments that spin–orbit coupling brings. The real moments on plutonium, and their order, may be quite different, or they may vanish.", "The magnetic order is undecided, since the lowest states are too close to rank with confidence.", "The gap depends on the order: in r²SCAN and on the same k-points, another state, with opposed spins and no net moment, has a gap that is 0.06 eV wider."]}, "run_times": {"this_property": ["HSE06 single point with band energies, 2 runs (18 atoms, 48 k-points, bands at 3 k-points, spin-polarised): 2.2 to 2.4 min each on 16 vCPUs (Intel Xeon).", "PBEsol+U single point, 2 runs (18 atoms, 18 k-points, spin-polarised): 15 s each on 4 vCPUs (Intel Xeon).", "PBEsol+U search for the lowest filling of the orbitals (18 atoms, 18 k-points, spin-polarised, light settings): 2.3 min on 4 vCPUs (Intel Xeon).", "r²SCAN single point with independent-particle optics, 2 runs (18 atoms, 256 k-points, spin-polarised): 34 s (1 k-point for the optics, 57 empty bands) and 8.4 min (83 empty bands, k·p interpolation between the k-points) on 16 vCPUs (Intel Xeon).", "Together these used 3.8 vCPU-hours."]}}